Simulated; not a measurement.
{"formula": "MgS", "space_group": "F-43m", "property": "Seebeck coefficient against doping and temperature", "of": {"carriers": "electrons"}, "method": {"name": "Boltzmann equation at a constant relaxation time, on HSE06's bands with spin–orbit coupling, as our own script fitted them to its levels and r²SCAN's", "program": "The DFT code and BoltzTraP2 26.3.1"}, "notes": ["BoltzTraP2 interpolated the bands from 112 k-points that symmetry leaves distinct, and misses further points near the edges by about 1 meV.", "Each mass is that of one parabolic band with as many electrons and the same conductivity or Seebeck coefficient.", "While one sign of carrier conducts, the coefficient depends on how the relaxation time changes with energy, and not on its length. The second set of values has scattering in proportion to the density of states, which in doped crystals missed measurements by more, nearly always falling short, and sometimes had the wrong sign.", "Doping only moves the Fermi level in the static crystal's bands, which is crude at 10²¹ per cm³. Phonon drag and polarons are left out, and whether the crystal can be so doped or so heated isn't calculated.", "The remaining notes are on the crystal's structure and ground state.", "The gap in r²SCAN is typically 20 to 30% too narrow, by our tests."], "caution": "Some of these results are doubtful; see the notes after them.", "structure": {"cell": {"a": 5.663}, "sites": [["Mg", "4a", 0, 0, 0], ["S", "4c", 0.25, 0.25, 0.25]], "relaxed_in": "r²SCAN", "starting_structure": "a calculated one from the Open Quantum Materials Database"}, "values": {"net_doping_per_cm3": [1e+18, 1e+19, 1e+20, 1e+21], "seebeck_coefficient_microvolt_per_K": {"300 K": [-324, -144, -44, null], "600 K": [-418, -228, -102, null], "900 K": [-493, -301, -159, null]}, "seebeck_coefficient_with_scattering_by_density_of_states_microvolt_per_K": {"300 K": [-276, -107, -7, null], "600 K": [-363, -175, -22, null], "900 K": [-414, -220, -51, null]}, "conductivity_over_relaxation_time_1e18_per_ohm_m_s": {"300 K": [0.1, 1.0, 9.1, null], "600 K": [0.099, 0.98, 8.8, null], "900 K": [0.093, 0.92, 8.4, null]}, "fermi_level_above_the_conduction_band_bottom_eV": {"300 K": [-0.03, 0.05, 0.27, null], "600 K": [-0.12, 0.02, 0.25, null], "900 K": [-0.23, -0.04, 0.21, null]}, "conductivity_mass_in_electron_masses": {"300 K": [0.27, 0.28, 0.31, null], "600 K": [0.28, 0.29, 0.32, null], "900 K": [0.3, 0.31, 0.34, null]}, "seebeck_mass_in_electron_masses": {"300 K": [0.27, 0.27, 0.32, null], "600 K": [0.28, 0.28, 0.4, null], "900 K": [0.33, 0.34, 0.48, null]}, "highest_power_factor_over_relaxation_time_1e10_W_per_m_K2_s": {"300 K": 6.3, "600 K": 22, "900 K": 43}, "doping_at_that_power_factor_per_cm3": {"300 K": 5e+20, "600 K": 6e+20, "900 K": 6e+20}, "seebeck_coefficient_at_that_power_factor_microvolt_per_K": {"300 K": -42, "600 K": -75, "900 K": -99}, "with_a_coefficient_of_at_least_100_microvolt_per_K": {"highest_power_factor_over_relaxation_time_1e10_W_per_m_K2_s": {"300 K": 2.1, "600 K": 9.8, "900 K": 42}, "doping_at_that_power_factor_per_cm3": {"300 K": 1e+19, "600 K": 1e+20, "900 K": 6e+20}, "seebeck_coefficient_at_that_power_factor_microvolt_per_K": {"300 K": -129, "600 K": -100, "900 K": -101}}, "gap_of_these_bands_eV": 4.5}, "ground_state": {"method": "r²SCAN", "program": "dft", "energy_above_hull_meV_per_atom": 31, "magnetic_order": "none"}, "notes_on_the_results": {"notes": ["The bands are r²SCAN's, corrected by a fit to HSE06's own levels at 58 k-points. Near the edges the fit misses a point that is left out of it by about 1 meV, on average.", "The bands have a gap of 4.50 eV, against a gap of 4.11 eV in r²SCAN with spin–orbit coupling.", "Within 0.3 eV of their bottom, the conduction bands have minima at Γ (one valley).", "A null Seebeck coefficient at one doping is where the Fermi level would lie over 0.5 eV beyond the gap, which wasn't calculated.", "The highest power factor is sought among the dopings of 10¹⁷ to 10²¹ per cm³ that give the coefficient the carriers' own sign, and leave the Fermi level within 0.5 eV of the gap. At 600 and 900 K it is still rising at one of those limits. At 300, 600 and 900 K its coefficient is under 100 μV/K in size, so the carriers' own conduction of heat would leave a poor thermoelectric.", "The remaining notes are on the crystal's structure and ground state.", "The crystal lies 31 meV per atom above another structure of this formula, a measured one (COD 9008672) in space group Fm-3m."], "on_the_method": {"known_error": "In our only tests with gaps over 1 eV in r²SCAN, on three oxides and TiCoSb, whose gaps reach 2.2 eV, it fell short of all 14 measured coefficients, typically by a third."}}, "run_times": {"this_property": ["r²SCAN+SOC single point with band energies, 4 runs (2 atoms, 6×6×6 k-mesh): from 5 s (bands at 19 k-points) to 8 s (bands at 94 k-points) on 4 vCPUs (AMD EPYC), summing to 24 s.", "Gaussian-process model of a hybrid's correction to the bands, 3 runs: 1 to 2 s each on 4 vCPUs (AMD EPYC), summing to 4 s.", "HSE06+SOC single point with band energies, 2 runs (2 atoms, 5×5×5 k-mesh, light settings): 18 s (bands at 20 k-points) and 23 s (bands at 28 k-points) on 16 vCPUs (AMD EPYC).", "BoltzTraP2, band interpolation and Boltzmann transport (2 atoms, 8 bands, 112 irreducible k-points): 9 s on 4 vCPUs (AMD EPYC).", "BoltzTraP2, band interpolation and search for valleys (2 atoms, 8 bands, 112 irreducible k-points): 6 s on 4 vCPUs (AMD EPYC).", "Together these used 14 vCPU-minutes."]}}